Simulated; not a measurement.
{"formula": "AgPdRhO4", "space_group": "Imma", "property": "relaxed structure and formation energy", "method": {"name": "r²SCAN", "program": "dft", "known_error": "On oxides and halides in our tests, it missed measured formation enthalpies by 0.07 eV per atom and volumes by 1% on average. Its competing phases and elements may have used any of our builds. Put on one zero, their energies agreed within 0.13 meV per atom in nine of ten, but about one magnetic run in fifty ended in another state."}, "notes": ["A learned potential took the relaxation's first steps, and DFT finished it. No distortion of lower symmetry was looked for, except any that an order of spins or orbitals brings, so the crystal may be unstable against one.", "The hull is built from a list of measured and predicted phases of these elements, in the same method. Most of those were relaxed by a learned potential and then loosely by DFT, which in a few left the potential's cell as it was.", "In our tests the cohesive energies of 22 transition metals missed by 0.4 eV per atom on average, and a compound carries its elements' errors in proportion.", "A label such as O1 counts that element's sites, in the structure's order.", "The formation energy is relative to fcc Ag, fcc Pd (ferromagnetic in r²SCAN, unlike the real metal; the moments lower that metal by about 10 meV per Pd atom), fcc Rh and O₂ molecules.", "Our list of phases has no other structure of this formula, so none was compared.", "r²SCAN puts Cu's and Ag's filled d levels too high, so such a compound's gap is typically 0.8 to 1.5 eV too narrow, and can close."], "caution": "Some of these results are doubtful; see the notes after them.", "values": {"formation_energy_eV_per_atom": -0.616, "energy_above_hull_meV_per_atom": 43, "cohesive_energy_eV_per_atom": 4.01, "band_gap_eV": 0.27, "gap_is_direct": false, "least_direct_gap_eV": 0.34, "density_g_per_cm3": 7.35, "volume_Å3_per_atom": 12.31, "magnetic_order": "none", "dimensions_of_bonding": 3, "is_polar": false, "nearest_neighbours_Å": {"Pd–O": 2.03, "Rh–O": 2.04, "Ag–O": 2.22}, "neighbours": {"Ag": "4 O (2 at 2.22 and 2 at 2.23 Å) [AgO₄ tetrahedron]", "Pd": "6 O (2 at 2.03 and 4 at 2.05 Å) [PdO₆ octahedron, angles 79 to 101°]", "Rh": "6 O at 2.04 Å [RhO₆ octahedron, angles 79 to 101°]", "O1": "1 Pd at 2.03 Å, 2 Rh at 2.04 Å and 1 Ag at 2.22 Å", "O2": "1 Rh at 2.04 Å, 2 Pd at 2.05 Å and 1 Ag at 2.23 Å"}, "shortest_distances_of_other_pairs_Å": {"Pd–Rh": 3.12, "Rh–Rh": 3.12, "Pd–Pd": 3.15, "Ag–Pd": 3.62, "Ag–Rh": 3.67, "Ag–Ag": 3.78}, "lowest_mixture_of_other_formulas": [{"formula": "AgPdO2", "space_group": "P2/m", "share_of_atoms": 0.571, "formation_energy_eV_per_atom": -0.437, "structure_is_from": "the Materials Project"}, {"formula": "RhO2", "space_group": "P4_2/mnm", "share_of_atoms": 0.429, "formation_energy_eV_per_atom": -0.956, "structure_is_from": "the Materials Project"}], "energy_above_that_mixture_meV_per_atom": 43}, "structure": {"cell": {"a": 6.246, "b": 6.291, "c": 8.769}, "sites": [["Ag", "4e", 0, 0.25, 0.6283], ["Pd", "4a", 0, 0, 0], ["Rh", "4c", 0.25, 0.25, 0.25], ["O", "8h", 0, 0.0427, 0.2299], ["O", "8i", 0.2096, 0.25, 0.0187]], "relaxed_in": "r²SCAN", "before_relaxation": {"source": "a calculated one from the Alexandria database", "space_group": "Imma", "cell": {"a": 6.318, "b": 6.408, "c": 8.915}, "sites": [["Ag", "4e", 0, 0.25, 0.6296], ["Pd", "4a", 0, 0, 0], ["Rh", "4c", 0.25, 0.25, 0.25], ["O", "8h", 0, 0.0439, 0.2306], ["O", "8i", 0.2113, 0.25, 0.0198]]}}, "notes_on_the_results": {"notes": ["With a gap as narrow as this crystal's, r²SCAN can put the wrong valley lowest, as it does in Ge.", "Through its 4 O, Ag shares corners with 6 Pd and 6 Rh. Through its 6 O, Pd shares edges with 2 Pd and 4 Rh, and corners with 6 Ag. Through its 6 O, Rh shares edges with 4 Pd and 2 Rh, and corners with 6 Ag.", "No lower state came from starting with parallel or opposed spins.", "The band gap is indirect, from a point near k = (0.04, 0.7, 0) to the zone-boundary point k = (0, 0, 1). At their nearest, the two edges' k-points lie 0.30 Å⁻¹ apart. The least direct gap lies at the zone-boundary point k = (0, 0, 1). Here k is in the reciprocal axes of the conventional cell."]}, "run_times": {"relaxation_and_ground_state": ["The learned potential PET-MAD, first guess at the structure, which DFT may not use (14 atoms): 9 s on 4 vCPUs (AMD EPYC).", "r²SCAN single point, 4 runs (14 atoms): from 8 s (4×4×4 k-mesh, light settings) to 18 s (4×4×4 k-mesh, spin-polarised) on 4 vCPUs (AMD EPYC), summing to 50 s.", "r²SCAN relaxation (14 atoms, 5×5×5 k-mesh, 5 steps): 8 s on 16 vCPUs (AMD EPYC).", "r²SCAN single point with band energies (14 atoms, 5×5×5 k-mesh, bands at 154 k-points): 11 s on 16 vCPUs (AMD EPYC).", "r²SCAN single point with band energies, 2 runs (14 atoms, 5×5×5 k-mesh): 12 s (bands at 11 k-points) and 16 s (bands at 26 k-points) on 4 vCPUs (AMD EPYC).", "Together these used 11 vCPU-minutes."]}}